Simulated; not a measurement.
{"formula": "YMgZr", "space_group": "Pmmn", "property": "orbital make-up of the electronic states", "method": {"name": "r²SCAN, with Löwdin's projections of the states", "program": "our DFT code", "known_error": "In our tests on 61 crystals, our DFT code and VASP agreed within 0.05 eV on a centre and 1 point on a share nine times in ten, but another choice of orbitals often changes a share by 10 to 60% of itself, and typically moves a centre by 0.1 eV, or by 0.3 for an early metal's d and 0.7 for a metal's p."}, "notes": ["Our DFT code projects the states on free atoms' orbitals, made orthogonal by Löwdin's method, and our own script averages over energy, so counts and shares are approximate.", "A shell's centre is the mean energy of the middle 80% of its filled states, over all its element's atoms, and its marks are the means around their 10% and 90% points. Its count includes its share of the bonds, so a formally empty shell has one too.", "Energies are from the Fermi level, and states are counted down to −17 eV. A shell may have gaps between its marks, so its centre is a mean and needn't be a level. Weight in a distant band can pull a mark far out, and the centre too.", "Densities of states are of both spins, and are converged to about 5%, except beside narrow peaks and in dips. Those at the Fermi level are averaged over about 0.1 eV, so beside a steep edge they take in its tail.", "The rest of the states lies in shells that aren't named, such as most elements' outer s, or in no orbital, as between the atoms. Most metals' empty p shells aren't projected on, so their neighbours' counts and shares take in part of that weight.", "The d shell of Y is wide enough to take in part of the neighbours' states, so its weight in the filled states and at the Fermi level can be too high."], "values": {"filled_shells": {"Y 4d": {"electrons_per_atom": 2.4, "centre_eV": -1.28, "lower_mark_eV": -2.7, "upper_mark_eV": -0.2}, "Zr 4d": {"electrons_per_atom": 3.1, "centre_eV": -1.18, "lower_mark_eV": -2.2, "upper_mark_eV": -0.3}}, "states_at_the_fermi_level_per_eV_per_atom": 0.77, "mean_states_per_eV_per_atom_in_ranges_from_the_fermi_level": {"−1.5 to 0 eV": 0.97, "−0.3 to 0 eV": 0.91, "0 to 0.3 eV": 0.68, "0 to 1.5 eV": 1.18}, "shares_at_the_fermi_level_percent": {"Zr 4d": 43, "Y 4d": 38, "the rest": 19}, "states_at_the_fermi_level_per_eV_per_atom_of_its_element": {"Y 4d": 0.89, "Zr 4d": 0.99}}, "structure": {"origin_choice": 2, "cell": {"a": 3.492, "b": 4.338, "c": 10.466}, "sites": [["Y", "2a", 0.25, 0.25, 0.2457], ["Mg", "2a", 0.25, 0.25, 0.5752], ["Zr", "2a", 0.25, 0.25, 0.9347]], "relaxed_in": "r²SCAN", "starting_structure": "a calculated one from the Alexandria database"}, "ground_state": {"method": "r²SCAN", "program": "our DFT code", "energy_above_hull_meV_per_atom": 101, "magnetic_order": "none"}, "notes_on_the_results": {"notes": ["Within 1.5 eV of the Fermi level the density of states, per eV and atom and averaged over about 0.1 eV, is highest (1.75) at +0.60 eV. Within 1.5 eV of the Fermi level it is lowest (0.60) at +0.30 eV."]}, "run_times": {"this_property": ["Our DFT code, r²SCAN single point with density of states (6 atoms, 320 k-points, 1,995-point k-mesh for the density of states): 13 s on 16 vCPUs (AMD EPYC)."]}}